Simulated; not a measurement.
{"material": "GaN with Sc on 41.7% of the cation sites, with the dopants in quasi-random arrangement 2, stress-free", "series": ["GaN with 20 Sc on cation sites, in a cell of 48 formula units, stress-free: the dopants' arrangement changes", "GaN with n Sc on cation sites, in a cell of 48 formula units, with the dopants in quasi-random arrangement 2, stress-free: the number n changes"], "method": "Plane-wave PAW DFT in our DFT code, with static nuclei, in a neutral periodic cell of 48 formula units, Ga28Sc20N48. Structures were searched with the learned potential PET-MAD, which also proposed the steps, and relaxed on r²SCAN+rVV10's forces at the k-point (¼, ¼, ¼). Values in r²SCAN, PBEsol and LDA are each relaxed again in that functional, on its own lattice, and HSE06's are single points on the r²SCAN+rVV10 structures. Energies, gaps and charges are taken on four k-points that include Γ, after a search for lower electronic states, which also tries spin in the main method, and in the others if the gap is narrow. A gap is between the last filled and the first empty level there, a defect's included. The smooth cutoff is centred at 570 eV, or 510 eV in HSE06. The cell's size and c/a are free, and it keeps its hexagonal or cubic shape. The cations are in one fixed quasi-random arrangement. Coordinations are Hoppe's effective ones, with their weighted bond lengths. The layered structure is the wurtzite's own cell, relaxed with each column's mean buckling held at zero, so it needn't be a minimum. Rock salt and zinc blende have a quasi-random arrangement of their own. Two cells' levels are lined up by the mean electrostatic potential at their N atoms. There is no vibrational, surface or interface energy.", "known_errors": ["The checks against measurements give mean differences, for r²SCAN+rVV10 unless another method is named. Our marks were set beforehand. A value's is in brackets, and changes between compositions or stresses have to be within 50% of their size, with 80% going the right way.", "The lattice constant a, against AlScN and GaScN films: 0.8% off on 13 values (mark 1%); the changes are 31% off; 9 of 9 go the right way. This met our marks.", "The ratio c/a, against AlScN, AlBN, GaScN and ZnMgO films: 0.9% off on 20 values (mark 1.5%); the changes are 33% off; 12 of 12 go the right way. This met our marks.", "The HSE06 gap, against AlScN, AlBN, AlYN and ZnMgO films: 12% off on 13 values (mark 10%); the changes are 39% off; 7 of 8 go the right way. This missed our marks.", "The dopant's share past which rock salt is lower than wurtzite, against where it first appears in films: 33% off on 4 values (mark 25%). This missed our marks. It's 49% against 35 to 40% in AlScN, 37% against 58% in ZnMgO, and 19% against 30% in AlCrN.", "Other dopants weren't checked, nor the effects of vacancies or strain.", "VASP's r²SCAN+rVV10 differs by 1% on 7 energies (of 339 meV per formula unit on average).", "In undoped crystals, on 33 energies (of 350 meV per formula unit on average), the differences from the RPA are 3% for r²SCAN+rVV10, 5% for r²SCAN, 9% for PBEsol, 6% for LDA and 4% for HSE06.", "A doped cell's stress-free phases are searched twice, the second time harder. So a lower form may remain.", "Another quasi-random arrangement of the dopants changed 36 energies between phases by 5% on average, and 27 meV per formula unit at most."], "energy_over_the_wurtzite_phase_meV_per_formula_unit": {"layered hexagonal (held flat)": {"r²SCAN+rVV10": 137.2, "r²SCAN": 149.1, "PBEsol": 120.7, "LDA": 116.8, "HSE06": 146.7, "methods_agree_on_the_sign": "yes"}, "rock salt": {"r²SCAN+rVV10": 237.3, "r²SCAN": 293.7, "PBEsol": 219.6, "LDA": 203.7, "HSE06": 298.2, "methods_agree_on_the_sign": "yes"}, "zinc blende": {"r²SCAN+rVV10": 76.0, "r²SCAN": 74.6, "PBEsol": 70.8, "LDA": 72.6, "HSE06": 79.6, "methods_agree_on_the_sign": "yes"}}, "lowest_of_these": {"r²SCAN+rVV10": "wurtzite", "r²SCAN": "wurtzite", "PBEsol": "wurtzite", "LDA": "wurtzite", "HSE06": "wurtzite"}, "changes": {"from": "GaN with Sc on 41.7% of the cation sites, stress-free", "the wurtzite phase's own energy, in meV per formula unit": {"r²SCAN+rVV10": -5.0, "r²SCAN": -4.8, "PBEsol": -4.7, "LDA": -5.2, "HSE06": -4.6, "methods_agree_on_the_sign": "yes"}, "the layered hexagonal (held flat) phase's energy over the wurtzite phase's, in meV per formula unit": {"r²SCAN+rVV10": 2.0, "r²SCAN": 1.5, "PBEsol": 1.7, "LDA": 2.5, "HSE06": 1.2, "methods_agree_on_the_sign": "too close to tell"}, "the rock salt phase's energy over the wurtzite phase's, in meV per formula unit": {"r²SCAN+rVV10": 1.8, "r²SCAN": 1.7, "PBEsol": 2.3, "LDA": 2.3, "HSE06": 1.6, "methods_agree_on_the_sign": "too close to tell"}, "the zinc blende phase's energy over the wurtzite phase's, in meV per formula unit": {"r²SCAN+rVV10": 3.0, "r²SCAN": 2.7, "PBEsol": 2.5, "LDA": 2.9, "HSE06": 2.7, "methods_agree_on_the_sign": "yes"}, "the wurtzite phase's gap, in eV": {"r²SCAN+rVV10": -0.03, "r²SCAN": -0.03, "PBEsol": -0.03, "LDA": -0.03, "HSE06": -0.03, "methods_agree_on_the_sign": "too close to tell"}, "the wurtzite phase's last filled and first empty levels, in eV": {"HSE06": [0.04, 0.0]}}, "phases": {"wurtzite": {"search": "PET-MAD relaxed 51 starts, of which 51 kept this phase, and r²SCAN+rVV10 refined 2.", "r²SCAN+rVV10": {"a_A": 3.337, "c_A": 5.163, "c_over_a": 1.547, "mean_u": 0.3914, "least_and_most_buckling_of_a_column_A": [0.45, 0.64], "volume_per_cation_site_A3": 24.9, "by_element": {"Sc": {"coordination": 4.0, "bond_A": 2.079, "bader_charge_e": 1.89}, "Ga": {"coordination": 4.0, "bond_A": 1.964, "bader_charge_e": 1.64}, "N": {"coordination": 3.9, "bond_A": 2.004, "bader_charge_e": -1.74}}}, "r²SCAN": {"a_A": 3.341, "c_A": 5.187}, "PBEsol": {"a_A": 3.336, "c_A": 5.161}, "LDA": {"a_A": 3.308, "c_A": 5.103}, "gap_eV": {"r²SCAN+rVV10": 2.99, "r²SCAN": 3.01, "PBEsol": 2.55, "LDA": 2.73, "HSE06": 3.79}}, "layered hexagonal (held flat)": {"r²SCAN+rVV10": {"a_A": 3.487, "c_A": 4.522, "c_over_a": 1.297, "mean_u": 0.5, "least_and_most_buckling_of_a_column_A": [0.0, 0.0], "volume_per_cation_site_A3": 23.81, "by_element": {"Sc": {"coordination": 4.7, "bond_A": 2.128, "bader_charge_e": 1.9}, "Ga": {"coordination": 4.1, "bond_A": 2.012, "bader_charge_e": 1.67}, "N": {"coordination": 4.3, "bond_A": 2.058, "bader_charge_e": -1.76}}}, "r²SCAN": {"a_A": 3.491, "c_A": 4.542}, "PBEsol": {"a_A": 3.487, "c_A": 4.514}, "LDA": {"a_A": 3.458, "c_A": 4.466}, "gap_eV": {"r²SCAN+rVV10": 2.12, "r²SCAN": 2.11, "PBEsol": 1.69, "LDA": 1.79, "HSE06": 2.86}, "last_filled_and_first_empty_levels'_shifts_from_the_wurtzite_phase_eV": {"HSE06": [0.91, -0.01]}}, "rock salt": {"search": "PET-MAD relaxed 51 starts, of which 51 kept this phase, and r²SCAN+rVV10 refined 2.", "r²SCAN+rVV10": {"a_A": 4.339, "volume_per_cation_site_A3": 20.42, "by_element": {"Ga": {"coordination": 5.9, "bond_A": 2.142, "bader_charge_e": 1.69}, "Sc": {"coordination": 6.0, "bond_A": 2.199, "bader_charge_e": 1.92}, "N": {"coordination": 5.9, "bond_A": 2.164, "bader_charge_e": -1.78}}}, "r²SCAN": {"a_A": 4.348}, "PBEsol": {"a_A": 4.336}, "LDA": {"a_A": 4.298}, "gap_eV": {"r²SCAN+rVV10": 2.12, "r²SCAN": 2.14, "PBEsol": 1.66, "LDA": 1.62, "HSE06": 2.94}, "last_filled_and_first_empty_levels'_shifts_from_the_wurtzite_phase_eV": {"HSE06": [0.63, -0.22]}}, "zinc blende": {"search": "PET-MAD relaxed 51 starts, of which 51 kept this phase, and r²SCAN+rVV10 refined 2.", "r²SCAN+rVV10": {"a_A": 4.646, "volume_per_cation_site_A3": 25.07, "by_element": {"Ga": {"coordination": 4.0, "bond_A": 1.967, "bader_charge_e": 1.61}, "Sc": {"coordination": 4.0, "bond_A": 2.078, "bader_charge_e": 1.88}, "N": {"coordination": 3.9, "bond_A": 2.005, "bader_charge_e": -1.72}}}, "r²SCAN": {"a_A": 4.655}, "PBEsol": {"a_A": 4.644}, "LDA": {"a_A": 4.601}, "gap_eV": {"r²SCAN+rVV10": 3.11, "r²SCAN": 3.11, "PBEsol": 2.66, "LDA": 2.83, "HSE06": 3.93}, "last_filled_and_first_empty_levels'_shifts_from_the_wurtzite_phase_eV": {"HSE06": [-0.25, -0.11]}}}, "r²SCAN+rVV10_structure_of_the_wurtzite_phase": {"cell_A": [[10.012, 0.0, 0.0], [0.0, 11.561, 0.0], [0.0, 0.0, 10.327]], "fractional_positions": {"Sc": "0.0052 0.0035 0.9991; 0.0080 0.1701 0.7387; 0.0007 0.5016 0.9918; 0.3318 0.9963 0.9986; 0.4986 0.2509 0.9863; 0.3279 0.1711 0.2434; 0.4947 0.4233 0.2546; 0.3238 0.0061 0.4968; 0.3265 0.5042 0.9945; 0.5036 0.7517 0.0061; 0.4947 0.7414 0.4852; 0.4977 0.9162 0.7418; 0.6655 0.1694 0.2447; 0.8392 0.4175 0.2490; 0.6716 0.0015 0.4893; 0.6707 0.1687 0.7449; 0.6692 0.5016 0.9931; 0.8404 0.9106 0.2417; 0.6691 0.6631 0.7368; 0.8378 0.9097 0.7522", "Ga": "0.1580 0.2550 0.0035; 0.0051 0.1679 0.2575; 0.1630 0.4225 0.2551; 0.0016 0.9936 0.5023; 0.1690 0.2570 0.5007; 0.1684 0.4180 0.7496; 0.1626 0.7513 0.0016; 0.0037 0.6639 0.2534; 0.1660 0.9121 0.2559; 0.0006 0.5007 0.5069; 0.1603 0.7452 0.5025; 0.0061 0.6676 0.7514; 0.1676 0.9112 0.7500; 0.4960 0.2584 0.5097; 0.3250 0.1720 0.7554; 0.4943 0.4188 0.7485; 0.3217 0.6657 0.2542; 0.4945 0.9120 0.2591; 0.3262 0.5005 0.5064; 0.3282 0.6687 0.7509; 0.6683 0.9974 0.0087; 0.8403 0.2446 0.0024; 0.8360 0.2553 0.5018; 0.8368 0.4146 0.7528; 0.8359 0.7472 0.0040; 0.6727 0.6624 0.2595; 0.6716 0.4939 0.5073; 0.8438 0.7437 0.5001", "N": "0.0149 0.0065 0.1995; 0.1554 0.2616 0.1938; 0.0024 0.1653 0.4511; 0.1628 0.4187 0.4461; 0.0091 0.9937 0.6935; 0.1771 0.2611 0.6878; 0.0023 0.1739 0.9395; 0.1647 0.4100 0.9360; 0.0087 0.5061 0.1929; 0.1627 0.7514 0.1926; 0.0022 0.6609 0.4429; 0.1576 0.9067 0.4443; 0.0021 0.5015 0.6994; 0.1672 0.7483 0.6910; 0.0002 0.6768 0.9395; 0.1660 0.9074 0.9376; 0.3316 0.9906 0.2052; 0.4973 0.2562 0.1855; 0.3339 0.1820 0.4442; 0.4977 0.4227 0.4584; 0.3228 0.0083 0.7006; 0.4891 0.2536 0.7045; 0.3169 0.1698 0.9482; 0.4971 0.4224 0.9378; 0.3214 0.5062 0.1959; 0.4990 0.7446 0.2167; 0.3148 0.6587 0.4421; 0.4952 0.9172 0.4512; 0.3300 0.5039 0.6974; 0.4896 0.7429 0.6884; 0.3254 0.6770 0.9404; 0.5098 0.9212 0.9447; 0.6571 0.9920 0.2057; 0.8453 0.2437 0.1928; 0.6646 0.1819 0.4515; 0.8382 0.4180 0.4509; 0.6720 0.9982 0.6884; 0.8385 0.2590 0.6889; 0.6785 0.1588 0.9515; 0.8341 0.4046 0.9436; 0.6666 0.5057 0.1948; 0.8360 0.7356 0.1943; 0.6806 0.6578 0.4518; 0.8440 0.9076 0.4449; 0.6675 0.4866 0.6982; 0.8475 0.7416 0.6872; 0.6760 0.6731 0.9381; 0.8302 0.9128 0.9626"}}, "run_times": ["one phase's search with PET-MAD, and its r²SCAN+rVV10 relaxations in our DFT code, 6 runs (96 atoms): 108 to 226 s each on 8 vCPUs (AMD EPYC, Intel Xeon).", "one route's r²SCAN+rVV10 relaxations and elastic bands in our DFT code, with starts and steps from PET-MAD (96 atoms): 1,784 s on 8 vCPUs (Intel Xeon).", "r²SCAN+rVV10 single points in our DFT code, with a search for lower electronic states and Bader charges (96 atoms): 2,675 s on 8 vCPUs (Intel Xeon).", "the phases, bands and saddle relaxed again in r²SCAN, in our DFT code, with steps from PET-MAD (96 atoms): 1,383 s on 8 vCPUs (Intel Xeon).", "r²SCAN single points in our DFT code, with a search for lower electronic states (96 atoms): 1,294 s on 8 vCPUs (Intel Xeon).", "the phases, bands and saddle relaxed again in PBEsol, in our DFT code, with steps from PET-MAD (96 atoms): 480 s on 8 vCPUs (Intel Xeon).", "PBEsol single points in our DFT code, with a search for lower electronic states (96 atoms): 112 s on 8 vCPUs (Intel Xeon).", "the phases, bands and saddle relaxed again in LDA, in our DFT code, with steps from PET-MAD (96 atoms): 848 s on 8 vCPUs (Intel Xeon).", "LDA single points in our DFT code, with a search for lower electronic states (96 atoms): 125 s on 8 vCPUs (Intel Xeon).", "HSE06 single points in our DFT code, with a search for lower electronic states (96 atoms): 2,415 s on 16 vCPUs (Intel Xeon)."]}